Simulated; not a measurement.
{"material": "amorphous Ga₀.₈Ba₀.₂O₁.₄ on 4H-SiC", "family": "amorphous insulators on GaN and silicon carbide", "design": {"channel": "4H-SiC", "host": "Ga", "guest": "Ba", "share": 0.2, "nitrogen": 0}, "what": "one periodic stack of amorphous Ga₀.₈Ba₀.₂O₁.₄ and 4H-SiC(0001), with two interfaces", "formula": "Ba9Ga36C120H24O75Si120", "method": "Quenched from the melt with the learned potential PET-MAD, and partly relaxed in r²SCAN with the channel's inner planes held. The barriers use this stack's line-up, HSE06 edges for the channel, and dielectric-dependent PBE0 edges for the vibrating glass. The channel is two mirrored halves, whose backs are capped with hydrogen and face each other across a gap.", "check_against_measurements": {"summary": "Barriers for holes were compared with 18 photoemission values from three groups, mostly of simple oxides on GaN. A change of insulator within one group's values was 0.63 eV off, against 1.03 eV for predicting no change, but among the metal oxides alone it was hardly better than predicting no change. Barriers for electrons failed the same check (1.6 eV off, no better than no change), and oxynitrides, the interface's own dipole and the other properties are unchecked.", "properties": {"barrier for holes": {"bar": "missed, with an error in a change of 0.63 eV, where 0.5 was allowed and predicting no change gives 1.03", "least_change_taken_as_resolved": "0.65 eV"}}, "failed": {"barrier for electrons": "an error in a change of 1.63 eV, against a bar of 0.50 and 1.60 for predicting no change"}}, "known_limit": "Against 12 measured cases on GaN and SiC, ten of this method's conduction edges were within about 0.8 eV, as often high as low. MgO's was about 3 eV too low, and that of an oxide of Al and Ti 1.5 eV too high. So a change in the barrier for electrons between insulators was no better than predicting none.", "caveats": ["By our own rule, a cell is partly crystallised if its cations' strongest Bragg peak is over half a perfect crystal's. Glassy ones have 0.15 to 0.4 of it, and some lie between.", "The hybrid's gaps of these glasses can miss those of real films by about 2 eV either way. Silica's is 9.9 eV against a measured 8.9 (Afanas'ev and Stesmans, 2000), and MgO's barriers on GaN are 2.3 eV for holes and 0.1 for electrons, against a measured 1.2 and 2.8 (Supardan and colleagues, 2019)."], "quench_ps": 13.8, "partly_crystallised": false, "strongest_bragg_peak_of_the_cations": 0.173, "barriers_ev": {"electrons": -1.083, "holes": 3.229}, "r2scan_gap_at_one_k_point_ev": 1.149, "largest_force_left_ev_angstrom": 0.083, "structure_from_learned_potential": {"lattice_angstrom": [[9.228, 5.328, 0.0], [-9.228, 5.328, 0.0], [0.0, 0.0, 46.981]], "sites_fractional": [["Si", 0.0007, 0.5013, 0.5837], ["Si", 0.1634, 0.8336, 0.5835], ["Si", 0.9987, 0.0024, 0.5822], ["Si", 0.1686, 0.3365, 0.5826], ["Si", 0.3341, 0.6708, 0.5824], ["Si", 0.3299, 0.169, 0.5843], ["Si", 0.4989, 0.503, 0.5825], ["Si", 0.6662, 0.8388, 0.5829], ["Si", 0.498, 0.0009, 0.5841], ["Si", 0.6652, 0.3379, 0.5841], ["Si", 0.8331, 0.67, 0.5828], ["Si", 0.8343, 0.1717, 0.5834], ["C", 0.1662, 0.6685, 0.57], ["C", 0.331, 0.0016, 0.5707], ["C", 0.1648, 0.1687, 0.5694], ["C", 0.3336, 0.5034, 0.5696], ["C", 0.4992, 0.8355, 0.5693], ["C", 0.4981, 0.3354, 0.5701], ["C", 0.6664, 0.6698, 0.5699], ["C", 0.8331, 0.0041, 0.5696], ["C", 0.666, 0.1703, 0.5709], ["C", 0.8343, 0.503, 0.5703], ["C", 0.9988, 0.8355, 0.5697], ["C", 0.001, 0.3361, 0.5699], ["Si", 0.1665, 0.667, 0.5298], ["Si", 0.3329, 0.0003, 0.5303], ["Si", 0.1664, 0.1669, 0.5297], ["Si", 0.3335, 0.5006, 0.5295], ["Si", 0.4998, 0.8337, 0.5296], ["Si", 0.4996, 0.3333, 0.53], ["Si", 0.6666, 0.6671, 0.5297], ["Si", 0.8332, 0.0009, 0.5296], ["Si", 0.6664, 0.1673, 0.5303], ["Si", 0.8335, 0.5004, 0.53], ["Si", 0.9998, 0.8335, 0.5296], ["Si", 1.0, 0.3337, 0.5298], ["C", 0.1667, 0.5, 0.5164], ["C", 0.3333, 0.8333, 0.5164], ["C", 0.1667, 1.0, 0.5164], ["C", 0.3333, 0.3333, 0.5164], ["C", 0.5, 0.6667, 0.5164], ["C", 0.5, 0.1667, 0.5164], ["C", 0.6667, 0.5, 0.5164], ["C", 0.8333, 0.8333, 0.5164], ["C", 0.6667, 1.0, 0.5164], ["C", 0.8333, 0.3333, 0.5164], ["C", 0.0, 0.6667, 0.5164], ["C", 0.0, 0.1667, 0.5164], ["Si", 0.1667, 0.5, 0.4761], ["Si", 0.3333, 0.8333, 0.4761], ["Si", 0.1667, 1.0, 0.4761], ["Si", 0.3333, 0.3333, 0.4761], ["Si", 0.5, 0.6667, 0.4761], ["Si", 0.5, 0.1667, 0.4761], ["Si", 0.6667, 0.5, 0.4761], ["Si", 0.8333, 0.8333, 0.4761], ["Si", 0.6667, 1.0, 0.4761], ["Si", 0.8333, 0.3333, 0.4761], ["Si", 0.0, 0.6667, 0.4761], ["Si", 0.0, 0.1667, 0.4761], ["C", 0.1667, 0.6667, 0.4627], ["C", 0.3333, 0.0, 0.4627], ["C", 0.1667, 0.1667, 0.4627], ["C", 0.3333, 0.5, 0.4627], ["C", 0.5, 0.8333, 0.4627], ["C", 0.5, 0.3333, 0.4627], ["C", 0.6667, 0.6667, 0.4627], ["C", 0.8333, 0.0, 0.4627], ["C", 0.6667, 0.1667, 0.4627], ["C", 0.8333, 0.5, 0.4627], ["C", 0.0, 0.8333, 0.4627], ["C", 0.0, 0.3333, 0.4627], ["Si", 0.1667, 0.6667, 0.4225], ["Si", 0.3333, 0.0, 0.4225], ["Si", 0.1667, 0.1667, 0.4225], ["Si", 0.3333, 0.5, 0.4225], ["Si", 0.5, 0.8333, 0.4225], ["Si", 0.5, 0.3333, 0.4225], ["Si", 0.6667, 0.6667, 0.4225], ["Si", 0.8333, 0.0, 0.4225], ["Si", 0.6667, 0.1667, 0.4225], ["Si", 0.8333, 0.5, 0.4225], ["Si", 0.0, 0.8333, 0.4225], ["Si", 0.0, 0.3333, 0.4225], ["C", 1.0, 0.5, 0.4092], ["C", 0.1667, 0.8333, 0.4092], ["C", 0.0, 0.0, 0.4092], ["C", 0.1667, 0.3333, 0.4092], ["C", 0.3333, 0.6667, 0.4092], ["C", 0.3333, 0.1667, 0.4092], ["C", 0.5, 0.5, 0.4092], ["C", 0.6667, 0.8333, 0.4092], ["C", 0.5, 1.0, 0.4092], ["C", 0.6667, 0.3333, 0.4092], ["C", 0.8333, 0.6667, 0.4092], ["C", 0.8333, 0.1667, 0.4092], ["Si", 1.0, 0.5, 0.3689], ["Si", 0.1667, 0.8333, 0.3689], ["Si", 0.0, 0.0, 0.3689], ["Si", 0.1667, 0.3333, 0.3689], ["Si", 0.3333, 0.6667, 0.3689], ["Si", 0.3333, 0.1667, 0.3689], ["Si", 0.5, 0.5, 0.3689], ["Si", 0.6667, 0.8333, 0.3689], ["Si", 0.5, 1.0, 0.3689], ["Si", 0.6667, 0.3333, 0.3689], ["Si", 0.8333, 0.6667, 0.3689], ["Si", 0.8333, 0.1667, 0.3689], ["C", 0.1667, 0.6667, 0.3555], ["C", 0.3333, 0.0, 0.3555], ["C", 0.1667, 0.1667, 0.3555], ["C", 0.3333, 0.5, 0.3555], ["C", 0.5, 0.8333, 0.3555], ["C", 0.5, 0.3333, 0.3555], ["C", 0.6667, 0.6667, 0.3555], ["C", 0.8333, 0.0, 0.3555], ["C", 0.6667, 0.1667, 0.3555], ["C", 0.8333, 0.5, 0.3555], ["C", 0.0, 0.8333, 0.3555], ["C", 0.0, 0.3333, 0.3555], ["H", 0.1667, 0.6667, 0.3327], ["H", 0.3333, 0.0, 0.3327], ["H", 0.1667, 0.1667, 0.3327], ["H", 0.3333, 0.5, 0.3327], ["H", 0.5, 0.8333, 0.3327], ["H", 0.5, 0.3333, 0.3327], ["H", 0.6667, 0.6667, 0.3327], ["H", 0.8333, 0.0, 0.3327], ["H", 0.6667, 0.1667, 0.3327], ["H", 0.8333, 0.5, 0.3327], ["H", 0.0, 0.8333, 0.3327], ["H", 0.0, 0.3333, 0.3327], ["Si", 0.0058, 0.5086, 0.9981], ["Si", 0.1653, 0.837, 0.0016], ["Si", 0.001, 0.0025, 0.9999], ["Si", 0.1631, 0.3338, 0.9991], ["Si", 0.3377, 0.6676, 0.0004], ["Si", 0.334, 0.1684, 0.9995], ["Si", 0.4976, 0.4968, 0.9996], ["Si", 0.6678, 0.8266, 0.0012], ["Si", 0.502, 0.9978, 0.9991], ["Si", 0.6682, 0.333, 0.9962], ["Si", 0.8356, 0.6672, 0.0007], ["Si", 0.8268, 0.1586, 0.9981], ["C", 0.1698, 0.6703, 0.0135], ["C", 0.3357, 0.0017, 0.0124], ["C", 0.1674, 0.1691, 0.0131], ["C", 0.3318, 0.4985, 0.0133], ["C", 0.5029, 0.8335, 0.0138], ["C", 0.502, 0.3326, 0.0126], ["C", 0.6656, 0.6608, 0.0137], ["C", 0.8332, 0.9987, 0.0135], ["C", 0.6661, 0.1661, 0.0122], ["C", 0.8354, 0.4993, 0.012], ["C", 1.0, 0.8357, 0.0144], ["C", 0.9956, 0.333, 0.0108], ["Si", 0.1668, 0.6669, 0.0536], ["Si", 0.3344, 0.0008, 0.0533], ["Si", 0.1671, 0.1675, 0.0533], ["Si", 0.3331, 0.4994, 0.0534], ["Si", 0.5006, 0.8337, 0.0536], ["Si", 0.5008, 0.3332, 0.0529], ["Si", 0.6662, 0.6652, 0.0537], ["Si", 0.8333, 0.0003, 0.0534], ["Si", 0.6667, 0.1669, 0.0527], ["Si", 0.8335, 0.4992, 0.0527], ["Si", 0.9998, 0.8338, 0.054], ["Si", 0.9986, 0.3331, 0.0525], ["C", 0.1667, 0.5, 0.0669], ["C", 0.3333, 0.8333, 0.0669], ["C", 0.1667, 1.0, 0.0669], ["C", 0.3333, 0.3333, 0.0669], ["C", 0.5, 0.6667, 0.0669], ["C", 0.5, 0.1667, 0.0669], ["C", 0.6667, 0.5, 0.0669], ["C", 0.8333, 0.8333, 0.0669], ["C", 0.6667, 1.0, 0.0669], ["C", 0.8333, 0.3333, 0.0669], ["C", 0.0, 0.6667, 0.0669], ["C", 0.0, 0.1667, 0.0669], ["Si", 0.1667, 0.5, 0.1072], ["Si", 0.3333, 0.8333, 0.1072], ["Si", 0.1667, 1.0, 0.1072], ["Si", 0.3333, 0.3333, 0.1072], ["Si", 0.5, 0.6667, 0.1072], ["Si", 0.5, 0.1667, 0.1072], ["Si", 0.6667, 0.5, 0.1072], ["Si", 0.8333, 0.8333, 0.1072], ["Si", 0.6667, 1.0, 0.1072], ["Si", 0.8333, 0.3333, 0.1072], ["Si", 0.0, 0.6667, 0.1072], ["Si", 0.0, 0.1667, 0.1072], ["C", 0.1667, 0.6667, 0.1206], ["C", 0.3333, 0.0, 0.1206], ["C", 0.1667, 0.1667, 0.1206], ["C", 0.3333, 0.5, 0.1206], ["C", 0.5, 0.8333, 0.1206], ["C", 0.5, 0.3333, 0.1206], ["C", 0.6667, 0.6667, 0.1206], ["C", 0.8333, 0.0, 0.1206], ["C", 0.6667, 0.1667, 0.1206], ["C", 0.8333, 0.5, 0.1206], ["C", 0.0, 0.8333, 0.1206], ["C", 0.0, 0.3333, 0.1206], ["Si", 0.1667, 0.6667, 0.1608], ["Si", 0.3333, 0.0, 0.1608], ["Si", 0.1667, 0.1667, 0.1608], ["Si", 0.3333, 0.5, 0.1608], ["Si", 0.5, 0.8333, 0.1608], ["Si", 0.5, 0.3333, 0.1608], ["Si", 0.6667, 0.6667, 0.1608], ["Si", 0.8333, 0.0, 0.1608], ["Si", 0.6667, 0.1667, 0.1608], ["Si", 0.8333, 0.5, 0.1608], ["Si", 0.0, 0.8333, 0.1608], ["Si", 0.0, 0.3333, 0.1608], ["C", 1.0, 0.5, 0.1741], ["C", 0.1667, 0.8333, 0.1741], ["C", 0.0, 0.0, 0.1741], ["C", 0.1667, 0.3333, 0.1741], ["C", 0.3333, 0.6667, 0.1741], ["C", 0.3333, 0.1667, 0.1741], ["C", 0.5, 0.5, 0.1741], ["C", 0.6667, 0.8333, 0.1741], ["C", 0.5, 1.0, 0.1741], ["C", 0.6667, 0.3333, 0.1741], ["C", 0.8333, 0.6667, 0.1741], ["C", 0.8333, 0.1667, 0.1741], ["Si", 1.0, 0.5, 0.2144], ["Si", 0.1667, 0.8333, 0.2144], ["Si", 0.0, 0.0, 0.2144], ["Si", 0.1667, 0.3333, 0.2144], ["Si", 0.3333, 0.6667, 0.2144], ["Si", 0.3333, 0.1667, 0.2144], ["Si", 0.5, 0.5, 0.2144], ["Si", 0.6667, 0.8333, 0.2144], ["Si", 0.5, 1.0, 0.2144], ["Si", 0.6667, 0.3333, 0.2144], ["Si", 0.8333, 0.6667, 0.2144], ["Si", 0.8333, 0.1667, 0.2144], ["C", 0.1667, 0.6667, 0.2278], ["C", 0.3333, 0.0, 0.2278], ["C", 0.1667, 0.1667, 0.2278], ["C", 0.3333, 0.5, 0.2278], ["C", 0.5, 0.8333, 0.2278], ["C", 0.5, 0.3333, 0.2278], ["C", 0.6667, 0.6667, 0.2278], ["C", 0.8333, 0.0, 0.2278], ["C", 0.6667, 0.1667, 0.2278], ["C", 0.8333, 0.5, 0.2278], ["C", 0.0, 0.8333, 0.2278], ["C", 0.0, 0.3333, 0.2278], ["H", 0.1667, 0.6667, 0.2506], ["H", 0.3333, 0.0, 0.2506], ["H", 0.1667, 0.1667, 0.2506], ["H", 0.3333, 0.5, 0.2506], ["H", 0.5, 0.8333, 0.2506], ["H", 0.5, 0.3333, 0.2506], ["H", 0.6667, 0.6667, 0.2506], ["H", 0.8333, 0.0, 0.2506], ["H", 0.6667, 0.1667, 0.2506], ["H", 0.8333, 0.5, 0.2506], ["H", 0.0, 0.8333, 0.2506], ["H", 0.0, 0.3333, 0.2506], ["O", 0.1364, 0.8103, 0.6182], ["Ga", 0.8304, 0.0143, 0.6405], ["O", 0.332, 0.3098, 0.9109], ["O", 0.7906, 0.2787, 0.8433], ["O", 0.1654, 0.5061, 0.6605], ["O", 0.4035, 0.3174, 0.7226], ["O", 0.9444, 0.8134, 0.9113], ["O", 0.4749, 0.6734, 0.6645], ["O", 0.0025, 0.177, 0.6595], ["O", 0.7485, 0.39, 0.8994], ["O", 0.8539, 0.3651, 0.673], ["O", 0.324, 0.5728, 0.8887], ["O", 0.6636, 0.9652, 0.6652], ["Ga", 0.8357, 0.993, 0.801], ["Ga", 0.6335, 0.9368, 0.7364], ["Ga", 0.2682, 0.5747, 0.848], ["O", 0.1546, 0.0088, 0.6622], ["O", 0.4921, 0.9897, 0.6181], ["Ga", 0.0997, 0.7869, 0.7284], ["O", 0.4989, 0.175, 0.682], ["O", 0.1602, 0.3331, 0.9639], ["Ga", 0.7438, 0.4038, 0.8619], ["O", 0.1557, 0.8385, 0.9659], ["O", 0.666, 0.3565, 0.6184], ["Ga", 0.6648, 0.5093, 0.6353], ["Ga", 0.5084, 0.8562, 0.8284], ["Ga", 0.1763, 0.1797, 0.642], ["Ga", 0.1106, 0.9416, 0.787], ["Ga", 0.1552, 0.6682, 0.6433], ["O", 0.2985, 0.9978, 0.8699], ["O", 0.0641, 0.2861, 0.7359], ["Ga", 0.2784, 0.8256, 0.882], ["Ba", 0.4642, 0.1339, 0.9222], ["O", 0.7302, 0.1243, 0.7199], ["Ba", 0.6198, 0.2679, 0.801], ["O", 0.1469, 0.0728, 0.7559], ["O", 0.6167, 0.6707, 0.8711], ["Ga", 0.98, 0.3407, 0.6469], ["O", 0.3209, 0.3455, 0.6653], ["Ga", 0.8867, 0.5586, 0.6921], ["O", 0.8275, 0.6727, 0.6184], ["Ga", 0.2885, 0.9843, 0.8321], ["O", 0.8076, 0.1302, 0.9629], ["Ba", 0.6821, 0.5637, 0.9249], ["O", 0.0059, 0.0015, 0.9653], ["O", 0.8561, 0.3313, 0.7712], ["Ga", 0.3148, 0.9924, 0.6745], ["Ga", 0.6597, 0.7933, 0.6779], ["O", 0.3305, 0.1746, 0.9643], ["Ga", 0.3235, 0.1289, 0.738], ["O", 0.3856, 0.6717, 0.818], ["Ga", 0.9662, 0.2903, 0.8417], ["Ga", 0.8978, 0.4887, 0.7502], ["O", 0.0348, 0.5395, 0.9629], ["Ga", 0.5348, 0.5238, 0.8433], ["O", 0.456, 0.8503, 0.8666], ["O", 0.335, 0.6707, 0.6181], ["O", 0.1231, 0.8151, 0.8186], ["O", 0.9939, 0.9978, 0.6176], ["Ba", 0.8816, 0.9411, 0.8775], ["O", 0.4362, 0.9673, 0.8101], ["O", 0.4606, 0.1116, 0.7576], ["O", 0.2449, 0.963, 0.7122], ["Ga", 0.4677, 0.3367, 0.685], ["Ga", 0.8836, 0.2103, 0.7488], ["O", 0.4522, 0.829, 0.7499], ["Ba", 0.249, 0.5179, 0.7116], ["O", 0.8492, 0.68, 0.9663], ["O", 0.8586, 0.5773, 0.8365], ["O", 0.1844, 0.3451, 0.6177], ["O", 0.3402, 0.6725, 0.9657], ["O", 0.0062, 0.6818, 0.6639], ["Ga", 0.0499, 0.6296, 0.832], ["O", 0.1783, 0.833, 0.7648], ["O", 0.0904, 0.4748, 0.8248], ["Ga", 0.3158, 0.3294, 0.9493], ["O", 0.2938, 0.8214, 0.9193], ["Ga", 0.6488, 0.9507, 0.9488], ["O", 0.6475, 0.5009, 0.6742], ["O", 0.3266, 0.4205, 0.8457], ["O", 0.3151, 0.1721, 0.6182], ["O", 0.0118, 0.4977, 0.6186], ["Ga", 0.3393, 0.5085, 0.6421], ["Ba", 0.2212, 0.3184, 0.7917], ["Ga", 0.6955, 0.2424, 0.6958], ["O", 0.7553, 0.4171, 0.7194], ["O", 0.0536, 0.276, 0.8761], ["Ba", 0.9905, 0.027, 0.7087], ["O", 0.8432, 0.8578, 0.6626], ["Ba", 0.9231, 0.3383, 0.9267], ["O", 0.5016, 0.5123, 0.6181], ["Ga", 0.2086, 0.7092, 0.9499], ["O", 0.7893, 0.0192, 0.7638], ["O", 0.5687, 0.3714, 0.8485], ["Ga", 0.8087, 0.662, 0.8064], ["Ga", 0.3803, 0.9231, 0.7708], ["O", 0.2551, 0.0985, 0.8084], ["O", 0.8493, 0.1794, 0.6185], ["O", 0.0519, 0.5893, 0.7241], ["Ga", 0.5106, 0.7431, 0.8899], ["O", 0.1533, 0.6556, 0.8646], ["O", 0.9096, 0.8635, 0.797], ["Ga", 0.9913, 0.8328, 0.6435], ["O", 0.7007, 0.9288, 0.8281], ["O", 0.842, 0.5873, 0.7736], ["Ba", 0.65, 0.5872, 0.7415], ["O", 0.5074, 0.9887, 0.9638], ["Ga", 0.2544, 0.3702, 0.8838], ["Ga", 0.9928, 0.8444, 0.9478], ["O", 0.4822, 0.486, 0.9645], ["O", 0.9154, 0.7307, 0.7154], ["O", 0.3228, 0.831, 0.6632], ["O", 0.6689, 0.8576, 0.6173], ["O", 0.6112, 0.5769, 0.8059], ["O", 0.6709, 0.3331, 0.9618], ["O", 0.6473, 0.899, 0.9113], ["Ga", 0.4926, 0.8542, 0.6424], ["O", 0.6662, 0.8121, 0.9668], ["O", 0.9793, 0.1664, 0.8152], ["O", 0.6728, 0.8106, 0.7168]]}, "structure_after_r2scan": {"lattice_angstrom": [[9.228, 5.328, 0.0], [-9.228, 5.328, 0.0], [0.0, 0.0, 46.981]], "sites_fractional": [["Si", 0.0007, 0.4997, 0.5836], ["Si", 0.1638, 0.8323, 0.5835], ["Si", 0.9989, 0.0008, 0.5823], ["Si", 0.1682, 0.3348, 0.5826], ["Si", 0.3342, 0.6692, 0.5824], ["Si", 0.3303, 0.1674, 0.5844], ["Si", 0.4988, 0.5013, 0.5825], ["Si", 0.6661, 0.837, 0.5829], ["Si", 0.4981, 0.9999, 0.5844], ["Si", 0.6652, 0.3359, 0.5842], ["Si", 0.8331, 0.6683, 0.583], ["Si", 0.8343, 0.17, 0.5835], ["C", 0.1665, 0.6674, 0.5701], ["C", 0.3314, 0.0004, 0.571], ["C", 0.165, 0.1673, 0.5697], ["C", 0.3334, 0.502, 0.5698], ["C", 0.4994, 0.8345, 0.5695], ["C", 0.4982, 0.3339, 0.5702], ["C", 0.6664, 0.6684, 0.5702], ["C", 0.8332, 0.0025, 0.5698], ["C", 0.6661, 0.1686, 0.5712], ["C", 0.8344, 0.5016, 0.5705], ["C", 0.9989, 0.8342, 0.5699], ["C", 0.0008, 0.3346, 0.57], ["Si", 0.1666, 0.6669, 0.5298], ["Si", 0.333, 0.0001, 0.5303], ["Si", 0.1663, 0.1667, 0.5296], ["Si", 0.3335, 0.5003, 0.5295], ["Si", 0.4998, 0.8335, 0.5296], ["Si", 0.4995, 0.333, 0.53], ["Si", 0.6666, 0.6668, 0.5297], ["Si", 0.8333, 0.0006, 0.5296], ["Si", 0.6664, 0.167, 0.5304], ["Si", 0.8335, 0.5001, 0.53], ["Si", 0.9998, 0.8333, 0.5296], ["Si", 0.9999, 0.3333, 0.5297], ["C", 0.1667, 0.5, 0.5164], ["C", 0.3333, 0.8333, 0.5164], ["C", 0.1667, 1.0, 0.5164], ["C", 0.3333, 0.3333, 0.5164], ["C", 0.5, 0.6667, 0.5164], ["C", 0.5, 0.1667, 0.5164], ["C", 0.6667, 0.5, 0.5164], ["C", 0.8333, 0.8333, 0.5164], ["C", 0.6667, 1.0, 0.5164], ["C", 0.8333, 0.3333, 0.5164], ["C", 0.0, 0.6667, 0.5164], ["C", 0.0, 0.1667, 0.5164], ["Si", 0.1667, 0.5, 0.4761], ["Si", 0.3333, 0.8333, 0.4761], ["Si", 0.1667, 1.0, 0.4761], ["Si", 0.3333, 0.3333, 0.4761], ["Si", 0.5, 0.6667, 0.4761], ["Si", 0.5, 0.1667, 0.4761], ["Si", 0.6667, 0.5, 0.4761], ["Si", 0.8333, 0.8333, 0.4761], ["Si", 0.6667, 1.0, 0.4761], ["Si", 0.8333, 0.3333, 0.4761], ["Si", 0.0, 0.6667, 0.4761], ["Si", 0.0, 0.1667, 0.4761], ["C", 0.1667, 0.6667, 0.4627], ["C", 0.3333, 0.0, 0.4627], ["C", 0.1667, 0.1667, 0.4627], ["C", 0.3333, 0.5, 0.4627], ["C", 0.5, 0.8333, 0.4627], ["C", 0.5, 0.3333, 0.4627], ["C", 0.6667, 0.6667, 0.4627], ["C", 0.8333, 0.0, 0.4627], ["C", 0.6667, 0.1667, 0.4627], ["C", 0.8333, 0.5, 0.4627], ["C", 0.0, 0.8333, 0.4627], ["C", 0.0, 0.3333, 0.4627], ["Si", 0.1667, 0.6667, 0.4225], ["Si", 0.3333, 0.0, 0.4225], ["Si", 0.1667, 0.1667, 0.4225], ["Si", 0.3333, 0.5, 0.4225], ["Si", 0.5, 0.8333, 0.4225], ["Si", 0.5, 0.3333, 0.4225], ["Si", 0.6667, 0.6667, 0.4225], ["Si", 0.8333, 0.0, 0.4225], ["Si", 0.6667, 0.1667, 0.4225], ["Si", 0.8333, 0.5, 0.4225], ["Si", 0.0, 0.8333, 0.4225], ["Si", 0.0, 0.3333, 0.4225], ["C", 1.0, 0.5, 0.4092], ["C", 0.1667, 0.8333, 0.4092], ["C", 0.0, 0.0, 0.4092], ["C", 0.1667, 0.3333, 0.4092], ["C", 0.3333, 0.6667, 0.4092], ["C", 0.3333, 0.1667, 0.4092], ["C", 0.5, 0.5, 0.4092], ["C", 0.6667, 0.8333, 0.4092], ["C", 0.5, 1.0, 0.4092], ["C", 0.6667, 0.3333, 0.4092], ["C", 0.8333, 0.6667, 0.4092], ["C", 0.8333, 0.1667, 0.4092], ["Si", 1.0, 0.5, 0.3689], ["Si", 0.1667, 0.8333, 0.3689], ["Si", 0.0, 0.0, 0.3689], ["Si", 0.1667, 0.3333, 0.3689], ["Si", 0.3333, 0.6667, 0.3689], ["Si", 0.3333, 0.1667, 0.3689], ["Si", 0.5, 0.5, 0.3689], ["Si", 0.6667, 0.8333, 0.3689], ["Si", 0.5, 1.0, 0.3689], ["Si", 0.6667, 0.3333, 0.3689], ["Si", 0.8333, 0.6667, 0.3689], ["Si", 0.8333, 0.1667, 0.3689], ["C", 0.1667, 0.6667, 0.3555], ["C", 0.3333, 0.0, 0.3555], ["C", 0.1667, 0.1667, 0.3555], ["C", 0.3333, 0.5, 0.3555], ["C", 0.5, 0.8333, 0.3555], ["C", 0.5, 0.3333, 0.3555], ["C", 0.6667, 0.6667, 0.3555], ["C", 0.8333, 0.0, 0.3555], ["C", 0.6667, 0.1667, 0.3555], ["C", 0.8333, 0.5, 0.3555], ["C", 0.0, 0.8333, 0.3555], ["C", 0.0, 0.3333, 0.3555], ["H", 0.1667, 0.6667, 0.3327], ["H", 0.3333, 0.0, 0.3327], ["H", 0.1667, 0.1667, 0.3327], ["H", 0.3333, 0.5, 0.3327], ["H", 0.5, 0.8333, 0.3327], ["H", 0.5, 0.3333, 0.3327], ["H", 0.6667, 0.6667, 0.3327], ["H", 0.8333, 0.0, 0.3327], ["H", 0.6667, 0.1667, 0.3327], ["H", 0.8333, 0.5, 0.3327], ["H", 0.0, 0.8333, 0.3327], ["H", 0.0, 0.3333, 0.3327], ["Si", 0.0047, 0.5065, 0.9985], ["Si", 0.1648, 0.8354, 0.0019], ["Si", 0.0005, 0.0011, 0.0003], ["Si", 0.1629, 0.3323, 0.9995], ["Si", 0.3371, 0.6664, 0.0008], ["Si", 0.3334, 0.1669, 0.0001], ["Si", 0.4973, 0.4957, 0.9999], ["Si", 0.6673, 0.8256, 0.0015], ["Si", 0.5013, 0.9966, 0.9996], ["Si", 0.667, 0.3317, 0.9968], ["Si", 0.835, 0.666, 0.0011], ["Si", 0.8256, 0.1568, 0.9984], ["C", 0.1691, 0.669, 0.0136], ["C", 0.3349, 0.0002, 0.0126], ["C", 0.1667, 0.1678, 0.0134], ["C", 0.3315, 0.4976, 0.0134], ["C", 0.5023, 0.8322, 0.014], ["C", 0.5013, 0.3317, 0.0129], ["C", 0.6653, 0.66, 0.0139], ["C", 0.8329, 0.9976, 0.0136], ["C", 0.6654, 0.1651, 0.0124], ["C", 0.8347, 0.4982, 0.0122], ["C", 0.9997, 0.8345, 0.0145], ["C", 0.9949, 0.3314, 0.0108], ["Si", 0.1667, 0.6668, 0.0537], ["Si", 0.3342, 0.0005, 0.0534], ["Si", 0.1668, 0.1672, 0.0535], ["Si", 0.333, 0.4992, 0.0535], ["Si", 0.5005, 0.8335, 0.0538], ["Si", 0.5007, 0.3331, 0.0531], ["Si", 0.666, 0.6648, 0.0538], ["Si", 0.8333, 1.0, 0.0535], ["Si", 0.6665, 0.1666, 0.0528], ["Si", 0.8333, 0.4989, 0.0529], ["Si", 0.9998, 0.8336, 0.0541], ["Si", 0.9983, 0.3327, 0.0526], ["C", 0.1667, 0.5, 0.0669], ["C", 0.3333, 0.8333, 0.0669], ["C", 0.1667, 1.0, 0.0669], ["C", 0.3333, 0.3333, 0.0669], ["C", 0.5, 0.6667, 0.0669], ["C", 0.5, 0.1667, 0.0669], ["C", 0.6667, 0.5, 0.0669], ["C", 0.8333, 0.8333, 0.0669], ["C", 0.6667, 1.0, 0.0669], ["C", 0.8333, 0.3333, 0.0669], ["C", 0.0, 0.6667, 0.0669], ["C", 0.0, 0.1667, 0.0669], ["Si", 0.1667, 0.5, 0.1072], ["Si", 0.3333, 0.8333, 0.1072], ["Si", 0.1667, 1.0, 0.1072], ["Si", 0.3333, 0.3333, 0.1072], ["Si", 0.5, 0.6667, 0.1072], ["Si", 0.5, 0.1667, 0.1072], ["Si", 0.6667, 0.5, 0.1072], ["Si", 0.8333, 0.8333, 0.1072], ["Si", 0.6667, 1.0, 0.1072], ["Si", 0.8333, 0.3333, 0.1072], ["Si", 0.0, 0.6667, 0.1072], ["Si", 0.0, 0.1667, 0.1072], ["C", 0.1667, 0.6667, 0.1206], ["C", 0.3333, 0.0, 0.1206], ["C", 0.1667, 0.1667, 0.1206], ["C", 0.3333, 0.5, 0.1206], ["C", 0.5, 0.8333, 0.1206], ["C", 0.5, 0.3333, 0.1206], ["C", 0.6667, 0.6667, 0.1206], ["C", 0.8333, 0.0, 0.1206], ["C", 0.6667, 0.1667, 0.1206], ["C", 0.8333, 0.5, 0.1206], ["C", 0.0, 0.8333, 0.1206], ["C", 0.0, 0.3333, 0.1206], ["Si", 0.1667, 0.6667, 0.1608], ["Si", 0.3333, 0.0, 0.1608], ["Si", 0.1667, 0.1667, 0.1608], ["Si", 0.3333, 0.5, 0.1608], ["Si", 0.5, 0.8333, 0.1608], ["Si", 0.5, 0.3333, 0.1608], ["Si", 0.6667, 0.6667, 0.1608], ["Si", 0.8333, 0.0, 0.1608], ["Si", 0.6667, 0.1667, 0.1608], ["Si", 0.8333, 0.5, 0.1608], ["Si", 0.0, 0.8333, 0.1608], ["Si", 0.0, 0.3333, 0.1608], ["C", 1.0, 0.5, 0.1741], ["C", 0.1667, 0.8333, 0.1741], ["C", 0.0, 0.0, 0.1741], ["C", 0.1667, 0.3333, 0.1741], ["C", 0.3333, 0.6667, 0.1741], ["C", 0.3333, 0.1667, 0.1741], ["C", 0.5, 0.5, 0.1741], ["C", 0.6667, 0.8333, 0.1741], ["C", 0.5, 1.0, 0.1741], ["C", 0.6667, 0.3333, 0.1741], ["C", 0.8333, 0.6667, 0.1741], ["C", 0.8333, 0.1667, 0.1741], ["Si", 1.0, 0.5, 0.2144], ["Si", 0.1667, 0.8333, 0.2144], ["Si", 0.0, 0.0, 0.2144], ["Si", 0.1667, 0.3333, 0.2144], ["Si", 0.3333, 0.6667, 0.2144], ["Si", 0.3333, 0.1667, 0.2144], ["Si", 0.5, 0.5, 0.2144], ["Si", 0.6667, 0.8333, 0.2144], ["Si", 0.5, 1.0, 0.2144], ["Si", 0.6667, 0.3333, 0.2144], ["Si", 0.8333, 0.6667, 0.2144], ["Si", 0.8333, 0.1667, 0.2144], ["C", 0.1667, 0.6667, 0.2278], ["C", 0.3333, 0.0, 0.2278], ["C", 0.1667, 0.1667, 0.2278], ["C", 0.3333, 0.5, 0.2278], ["C", 0.5, 0.8333, 0.2278], ["C", 0.5, 0.3333, 0.2278], ["C", 0.6667, 0.6667, 0.2278], ["C", 0.8333, 0.0, 0.2278], ["C", 0.6667, 0.1667, 0.2278], ["C", 0.8333, 0.5, 0.2278], ["C", 0.0, 0.8333, 0.2278], ["C", 0.0, 0.3333, 0.2278], ["H", 0.1667, 0.6667, 0.2506], ["H", 0.3333, 0.0, 0.2506], ["H", 0.1667, 0.1667, 0.2506], ["H", 0.3333, 0.5, 0.2506], ["H", 0.5, 0.8333, 0.2506], ["H", 0.5, 0.3333, 0.2506], ["H", 0.6667, 0.6667, 0.2506], ["H", 0.8333, 0.0, 0.2506], ["H", 0.6667, 0.1667, 0.2506], ["H", 0.8333, 0.5, 0.2506], ["H", 0.0, 0.8333, 0.2506], ["H", 0.0, 0.3333, 0.2506], ["O", 0.1375, 0.8079, 0.6184], ["Ga", 0.832, 0.0101, 0.6402], ["O", 0.3328, 0.3035, 0.9117], ["O", 0.7889, 0.2649, 0.8442], ["O", 0.1677, 0.5023, 0.6605], ["O", 0.4048, 0.3087, 0.7223], ["O", 0.9453, 0.8097, 0.9118], ["O", 0.4752, 0.6668, 0.6649], ["O", 0.0037, 0.1723, 0.66], ["O", 0.7511, 0.3807, 0.9], ["O", 0.8604, 0.3601, 0.6732], ["O", 0.3231, 0.5611, 0.8889], ["O", 0.6645, 0.9605, 0.6654], ["Ga", 0.8351, 0.9808, 0.8008], ["Ga", 0.6367, 0.9312, 0.736], ["Ga", 0.2672, 0.5627, 0.8484], ["O", 0.1564, 0.0047, 0.6626], ["O", 0.4928, 0.9882, 0.6185], ["Ga", 0.1053, 0.7797, 0.728], ["O", 0.5008, 0.1683, 0.6822], ["O", 0.1607, 0.3313, 0.9642], ["Ga", 0.7426, 0.3906, 0.8627], ["O", 0.1555, 0.8357, 0.966], ["O", 0.6661, 0.353, 0.6187], ["Ga", 0.6644, 0.5061, 0.635], ["Ga", 0.5062, 0.844, 0.8282], ["Ga", 0.1754, 0.1742, 0.6416], ["Ga", 0.1086, 0.9287, 0.7867], ["Ga", 0.1579, 0.6647, 0.6426], ["O", 0.2967, 0.9873, 0.8697], ["O", 0.0673, 0.2768, 0.7366], ["Ga", 0.2777, 0.8164, 0.8819], ["Ba", 0.4619, 0.1285, 0.9236], ["O", 0.7314, 0.1198, 0.7201], ["Ba", 0.6258, 0.2626, 0.8012], ["O", 0.1474, 0.0608, 0.7557], ["O", 0.6141, 0.6585, 0.8718], ["Ga", 0.9842, 0.3368, 0.6458], ["O", 0.3194, 0.3397, 0.6655], ["Ga", 0.8961, 0.5517, 0.692], ["O", 0.8281, 0.6703, 0.6188], ["Ga", 0.2859, 0.9731, 0.832], ["O", 0.8045, 0.1265, 0.9631], ["Ba", 0.6848, 0.5539, 0.9261], ["O", 0.0059, 0.0001, 0.9656], ["O", 0.8626, 0.3256, 0.7713], ["Ga", 0.3168, 0.9868, 0.6736], ["Ga", 0.6608, 0.7881, 0.6773], ["O", 0.3301, 0.1718, 0.9649], ["Ga", 0.3245, 0.1202, 0.7375], ["O", 0.383, 0.6589, 0.8183], ["Ga", 0.9647, 0.2774, 0.8421], ["Ga", 0.8994, 0.4808, 0.7499], ["O", 0.0324, 0.5352, 0.9631], ["Ga", 0.5342, 0.5118, 0.8439], ["O", 0.4546, 0.8384, 0.8665], ["O", 0.336, 0.6683, 0.6183], ["O", 0.1206, 0.8026, 0.8186], ["O", 0.9951, 0.9954, 0.618], ["Ba", 0.8751, 0.9303, 0.8781], ["O", 0.4355, 0.9575, 0.8103], ["O", 0.4587, 0.1056, 0.7588], ["O", 0.2504, 0.9551, 0.7119], ["Ga", 0.4666, 0.328, 0.6841], ["Ga", 0.8858, 0.2028, 0.7486], ["O", 0.4586, 0.825, 0.7507], ["Ba", 0.2488, 0.5053, 0.7106], ["O", 0.849, 0.6786, 0.9666], ["O", 0.8576, 0.564, 0.8363], ["O", 0.1824, 0.3411, 0.618], ["O", 0.3385, 0.6707, 0.9662], ["O", 0.0111, 0.6796, 0.6643], ["Ga", 0.0493, 0.6173, 0.832], ["O", 0.1798, 0.8223, 0.7648], ["O", 0.089, 0.4613, 0.8255], ["Ga", 0.3163, 0.3264, 0.95], ["O", 0.2916, 0.8118, 0.9191], ["Ga", 0.6454, 0.9461, 0.9492], ["O", 0.6436, 0.4932, 0.6741], ["O", 0.3264, 0.4083, 0.8461], ["O", 0.3157, 0.1687, 0.6186], ["O", 0.0136, 0.4954, 0.6187], ["Ga", 0.3403, 0.5044, 0.6416], ["Ba", 0.219, 0.3054, 0.7918], ["Ga", 0.699, 0.2361, 0.6949], ["O", 0.7591, 0.41, 0.7189], ["O", 0.0533, 0.2655, 0.8765], ["Ba", 0.9931, 0.0206, 0.7081], ["O", 0.8457, 0.8536, 0.6628], ["Ba", 0.9289, 0.332, 0.9278], ["O", 0.5009, 0.5093, 0.6183], ["Ga", 0.2058, 0.7044, 0.9502], ["O", 0.7909, 0.012, 0.7638], ["O", 0.5682, 0.3593, 0.8493], ["Ga", 0.8071, 0.6491, 0.8064], ["Ga", 0.3818, 0.9159, 0.7709], ["O", 0.2475, 0.0854, 0.8088], ["O", 0.8506, 0.1758, 0.6188], ["O", 0.0552, 0.5809, 0.7241], ["Ga", 0.5087, 0.7327, 0.8904], ["O", 0.1526, 0.6455, 0.8646], ["O", 0.9075, 0.8504, 0.7969], ["Ga", 0.9927, 0.8279, 0.643], ["O", 0.6982, 0.9142, 0.8277], ["O", 0.8365, 0.5727, 0.7735], ["Ba", 0.6537, 0.5804, 0.7397], ["O", 0.5052, 0.9856, 0.9642], ["Ga", 0.2541, 0.3581, 0.8839], ["Ga", 0.9929, 0.8429, 0.9485], ["O", 0.4828, 0.4832, 0.9648], ["O", 0.9192, 0.7222, 0.7162], ["O", 0.3253, 0.8258, 0.6632], ["O", 0.6686, 0.8542, 0.6176], ["O", 0.6098, 0.5634, 0.8067], ["O", 0.6687, 0.3311, 0.9623], ["O", 0.6425, 0.8895, 0.9117], ["Ga", 0.495, 0.8504, 0.6417], ["O", 0.6653, 0.8101, 0.9672], ["O", 0.9778, 0.1523, 0.816], ["O", 0.677, 0.8065, 0.7163]]}, "definitions": "The barrier for holes is the channel's valence edge less the insulator's, and that for electrons is the insulator's conduction edge less the channel's. By our own rule, the glass's valence edge passes over one filled level for every 20 anions, which in oxides usually puts it 0.2 to 0.7 eV under the highest, and with nitrogen can put it further. Its conduction edge passes over up to as many empty levels that are spread over fewer than ten atoms.", "run_times": ["r²SCAN and HSE06 on the channel's crystal (8 atoms): 8 s on 16 vCPUs (Intel Xeon).", "melt, quench and vibrations of the glass with PET-MAD, 6 runs (120 atoms): 3,152 to 3,788 s each on 4 vCPUs (AMD EPYC).", "r²SCAN relaxation of the glass in the DFT code, 6 runs (120 atoms): 149 to 359 s each on 16 vCPUs (AMD EPYC, Intel Xeon).", "levels of the glass in the DFT code, once with HSE06 and twice with dielectric-dependent PBE0, 6 runs (120 atoms): 638 to 906 s each on 16 vCPUs (AMD EPYC, Intel Xeon).", "melt and quench of the insulator on the channel with PET-MAD, 10 runs (288 atoms): 1,156 to 4,419 s each on 16 vCPUs (AMD EPYC).", "r²SCAN relaxation of the stack in the DFT code, 10 runs (384 atoms): 206 to 822 s each on 16 vCPUs (Intel Xeon)."]}